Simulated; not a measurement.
{"material": "P6₃/mmc Zr(0001) on Fddd TiSi₂(010)", "family": "joints between two conductors", "design": {"substrate": "TiSi2", "film": "Zr", "fit": 1}, "method": "One abrupt interface between two stoichiometric slabs in vacuum, at 0 K, with the film strained to the substrate. Indices are on the axes of each space group's standard setting. Each crystal was relaxed beforehand in r²SCAN+rVV10 in VASP. The learned potential PET-MAD ranked its faces and endings, and with D3 chose the arrangement, and but for magnetic metals and some other magnets set the film's thinning and inner displacements and each slab's far face, which DFT holds as they are. r²SCAN+rVV10 in our DFT code (PAW, 480 eV, dipole correction) relaxed up to 6 Å on each side of the interface, and the same atoms of each slab alone, for up to three pairs of endings. The values are those of the pair with the highest work of separation less the cost of its two cuts, which is the potential's less what the bare slabs gain in DFT.", "check_against_measurements": {"summary": "The works were compared with published values for 30 pairs. The 6 pairs of solid elements, whose values rest on estimated surface energies, were 0.27 J/m² off (root mean square), but the 24 of a metal on a carbide, nitride or boride, mostly measured as liquid drops and then raised by 28% (the median by which the solid metals' calculated surface energies exceed their liquids' measured surface tensions), were 1.3 J/m² too high on average, and their differences hardly beat predicting none (1.15 against 1.26 J/m²). The work functions of 41 faces, nearly all of elements, were 0.31 eV off, and 0.11 eV too low on average. Works between other compounds, and the distance, are unchecked. About a fifth of the library was added after this comparison: most of its magnets, ordered alloys and semimetals, every crystal of over 24 atoms, and those with Pr, Nd or a noble gas.", "properties": {"work of separation": {"bar": "missed, with an error in a change of 1.18 J/m², against a bar of 0.45 and 1.44 for predicting no change", "least_change_taken_as_resolved": "1.45 J/m²"}, "contact potential": {"bar": "missed, with an error in a change of 0.41 eV, against a bar of 0.30 and 0.82 for predicting no change", "least_change_taken_as_resolved": "0.45 eV"}}}, "warnings": ["Nothing tests how far the two crystals would react in time, or whether this interface could be grown. Other faces, endings or oxygen contents can give very different values."], "caution": "Some of these results are doubtful; see the notes after them.", "substrate": {"formula": "TiSi2", "space_group": "Fddd", "lattice_lengths_A": [4.777, 8.226, 8.508], "face": "(010)", "cells_in_the_ending": 1, "outer_planes_before_relaxing": "Si, Ti at 0.7 Å, Si at 1.4 Å, Si at 2.1 Å", "on_the_relaxed_bare_face": "each element's outermost atom lies at a depth of 0.0 Å for Si and 0.6 Å for Ti", "bare_work_function_eV": 4.37}, "film": {"formula": "Zr", "space_group": "P6_3/mmc", "lattice_lengths_A": [3.236, 3.236, 5.14], "face": "(0001)", "cells_in_the_ending": 1, "outer_planes_before_relaxing": "Zr, Zr at 2.6 Å", "note": "The lattice lengths are the unstrained crystal's, and the bare levels the strained film's.", "bare_work_function_eV": 4.39}, "fit": "9 cells of Zr(0001) on 4 of TiSi₂(010), with [2-1-10] along [100], in 81.3 Å² and 117 atoms; the film is strained by +1.2% and −1.6% in the plane and +0.1% along its normal", "values": {"work_of_separation_J_per_m2": 3.53, "shortest_distance_across_A": 2.62, "contact_potential_eV": 0.02}, "standard_errors": {}, "definitions": {"work_of_separation_J_per_m2": "The energy to part the interface into two relaxed slabs, with the film still strained.", "shortest_distance_across_A": "The shortest distance between an atom of the substrate and one of the film.", "contact_potential_eV": "The film's work function less the substrate's, on the bare faces that join."}, "search": ["the learned potential PET-MAD, with D3's dispersion, relaxed 32 placings, and has a work of separation of 3.89 J/m² for this one", "TiSi₂ ends, before relaxing and in one cell of its face, in Si, Ti at 0.7 Å, Si at 1.4 Å, Si at 2.1 Å", "Zr ends, before relaxing and in one cell of its face, in Zr, Zr at 2.6 Å"], "other_endings": [], "bonding": "shortest distance across 2.62 Å (Zr–Si, the film's atom first); contacts within 1.17 times their covalent radii and 0.7 Å of both atoms' shortest: Zr–Si 20.9 per nm² at 2.62–3.32 Å, Zr–Ti 9.8 per nm² at 2.78–3.13 Å", "structure": {"cell_A": [[9.554, 0.0, 0.0], [4.777, 8.508, 0.0], [0.0, 0.0, 38.4]], "symbols": "Si Ti Si Si Ti Si Si Ti Si Si Ti Si Si Ti Si Si Ti Si Si Ti Si Si Ti Si Si Ti Si Si Ti Si Si Ti Si Si Ti Si Si Ti Si Si Ti Si Si Ti Si Si Ti Si Si Ti Si Si Ti Si Si Ti Si Si Ti Si Si Ti Si Si Ti Si Si Ti Si Si Ti Si Zr Zr Zr Zr Zr Zr Zr Zr Zr Zr Zr Zr Zr Zr Zr Zr Zr Zr Zr Zr Zr Zr Zr Zr Zr Zr Zr Zr Zr Zr Zr Zr Zr Zr Zr Zr Zr Zr Zr Zr Zr Zr Zr Zr Zr", "substrate_atoms": 72, "positions_from_the_learned_potential_A": [[3.57, 2.12, 7.59], [4.78, 8.51, 8.12], [10.75, 2.13, 8.87], [2.39, 0.0, 9.27], [3.58, 2.13, 10.2], [9.55, 0.0, 10.88], [10.75, 2.13, 11.44], [2.39, 0.0, 12.17], [3.58, 2.13, 12.9], [0.0, 0.0, 13.52], [10.74, 2.14, 14.23], [7.17, 8.5, 14.67], [3.58, 2.15, 15.52], [9.52, 0.02, 16.3], [5.9, 2.12, 17.24], [2.38, 0.05, 16.95], [3.42, 1.98, 18.22], [1.0, 0.77, 18.71], [5.96, 6.37, 7.59], [2.39, 4.25, 8.12], [13.14, 6.38, 8.87], [4.78, 4.25, 9.27], [5.97, 6.38, 10.2], [11.94, 4.26, 10.88], [13.13, 6.38, 11.44], [4.78, 4.26, 12.17], [5.97, 6.38, 12.9], [2.39, 4.25, 13.52], [3.59, 6.38, 14.25], [4.77, 4.26, 14.98], [5.97, 6.37, 15.5], [2.41, 4.3, 16.32], [8.45, 6.24, 16.9], [4.78, 4.27, 17.58], [6.12, 6.58, 18.19], [2.79, 4.44, 18.98], [8.35, 2.12, 7.59], [9.56, 8.51, 8.12], [5.97, 2.13, 8.87], [7.17, 0.0, 9.27], [8.36, 2.13, 10.2], [4.78, 0.0, 10.88], [5.97, 2.13, 11.44], [7.17, 0.0, 12.17], [8.36, 2.13, 12.9], [4.78, 0.0, 13.52], [5.96, 2.13, 14.27], [11.94, 8.51, 14.98], [8.33, 2.14, 15.52], [9.59, 8.49, 16.31], [10.63, 2.3, 16.93], [11.98, 8.5, 17.58], [8.31, 2.18, 18.29], [8.52, 7.74, 18.69], [10.74, 6.37, 7.59], [7.17, 4.25, 8.12], [8.36, 6.38, 8.87], [9.56, 4.25, 9.27], [10.75, 6.38, 10.2], [7.17, 4.26, 10.88], [8.36, 6.38, 11.44], [9.55, 4.26, 12.17], [10.75, 6.38, 12.9], [7.17, 4.25, 13.52], [8.38, 6.37, 14.21], [9.55, 4.25, 14.97], [10.77, 6.37, 15.52], [7.14, 4.23, 16.32], [3.64, 6.41, 17.18], [9.54, 4.28, 17.76], [10.79, 6.36, 18.27], [6.81, 4.16, 18.94], [10.32, 2.88, 30.81], [2.37, 3.87, 28.38], [10.33, 2.87, 25.77], [2.42, 3.8, 23.19], [10.44, 2.93, 20.33], [3.95, 2.88, 30.81], [5.56, 3.87, 28.38], [3.96, 2.87, 25.77], [5.58, 3.9, 23.31], [4.17, 2.91, 20.76], [7.13, 2.88, 30.81], [8.74, 3.87, 28.38], [7.15, 2.87, 25.77], [8.96, 4.01, 23.19], [7.4, 2.75, 21.08], [8.73, 0.04, 30.81], [0.78, 1.03, 28.38], [8.74, 0.04, 25.77], [10.18, 1.13, 23.09], [13.41, 8.31, 20.17], [2.36, 0.04, 30.81], [3.97, 1.03, 28.38], [2.37, 0.04, 25.77], [4.01, 1.11, 23.23], [2.41, 0.02, 20.84], [5.54, 0.04, 30.81], [7.15, 1.03, 28.38], [5.56, 0.04, 25.77], [7.09, 0.78, 23.11], [5.7, 0.43, 19.89], [11.91, 5.72, 30.81], [3.97, 6.71, 28.38], [11.93, 5.71, 25.77], [4.01, 6.78, 23.22], [11.68, 5.94, 21.05], [5.54, 5.72, 30.81], [7.15, 6.71, 28.38], [5.56, 5.71, 25.77], [7.11, 6.62, 23.2], [5.3, 5.61, 20.69], [8.73, 5.72, 30.81], [10.34, 6.71, 28.38], [8.74, 5.71, 25.77], [10.07, 6.88, 23.2], [8.64, 5.67, 20.4]], "relaxed_positions_A": [[3.57, 2.12, 7.59], [4.78, 8.51, 8.12], [10.75, 2.13, 8.87], [2.39, 0.0, 9.27], [3.58, 2.13, 10.2], [9.55, 0.0, 10.88], [10.75, 2.13, 11.44], [2.39, 0.0, 12.17], [3.58, 2.13, 12.9], [0.0, 0.0, 13.52], [10.74, 2.13, 14.26], [7.17, 8.51, 14.72], [3.58, 2.15, 15.57], [9.53, 0.01, 16.33], [5.9, 2.11, 17.27], [2.38, 0.04, 17.03], [3.4, 1.99, 18.27], [0.97, 0.74, 18.79], [5.96, 6.37, 7.59], [2.39, 4.25, 8.12], [13.14, 6.38, 8.87], [4.78, 4.25, 9.27], [5.97, 6.38, 10.2], [11.94, 4.26, 10.88], [13.13, 6.38, 11.44], [4.78, 4.26, 12.17], [5.97, 6.38, 12.9], [2.39, 4.25, 13.52], [3.59, 6.38, 14.29], [4.78, 4.25, 14.99], [5.98, 6.36, 15.54], [2.39, 4.27, 16.34], [8.48, 6.23, 16.92], [4.76, 4.26, 17.73], [6.1, 6.54, 18.23], [2.64, 4.38, 18.96], [8.35, 2.12, 7.59], [9.56, 8.51, 8.12], [5.97, 2.13, 8.87], [7.17, 0.0, 9.27], [8.36, 2.13, 10.2], [4.78, 0.0, 10.88], [5.97, 2.13, 11.44], [7.17, 0.0, 12.17], [8.36, 2.13, 12.9], [4.78, 0.0, 13.52], [5.96, 2.12, 14.31], [11.94, 8.51, 15.02], [8.33, 2.14, 15.58], [9.59, 8.5, 16.37], [10.61, 2.28, 16.96], [12.02, 8.49, 17.75], [8.31, 2.17, 18.37], [8.54, 7.75, 18.77], [10.74, 6.37, 7.59], [7.17, 4.25, 8.12], [8.36, 6.38, 8.87], [9.56, 4.25, 9.27], [10.75, 6.38, 10.2], [7.17, 4.26, 10.88], [8.36, 6.38, 11.44], [9.55, 4.26, 12.17], [10.75, 6.38, 12.9], [7.17, 4.25, 13.52], [8.37, 6.37, 14.25], [9.55, 4.25, 14.96], [10.77, 6.38, 15.57], [7.14, 4.23, 16.37], [3.63, 6.38, 17.08], [9.55, 4.27, 17.85], [10.79, 6.38, 18.32], [6.9, 4.21, 18.99], [10.38, 2.91, 30.94], [2.44, 3.9, 28.51], [10.4, 2.9, 25.9], [2.44, 3.74, 23.32], [10.44, 2.86, 20.57], [4.01, 2.91, 30.94], [5.62, 3.9, 28.51], [4.03, 2.9, 25.9], [5.52, 3.97, 23.39], [4.18, 2.99, 20.75], [7.2, 2.91, 30.94], [8.81, 3.9, 28.51], [7.21, 2.9, 25.9], [9.01, 4.06, 23.3], [7.31, 2.84, 21.19], [8.79, 0.07, 30.94], [0.84, 1.06, 28.51], [8.8, 0.07, 25.9], [10.22, 1.16, 23.25], [13.46, 8.48, 20.55], [2.42, 0.07, 30.94], [4.03, 1.06, 28.51], [2.43, 0.07, 25.9], [4.15, 1.16, 23.27], [2.43, 0.05, 20.97], [5.6, 0.07, 30.94], [7.21, 1.06, 28.51], [5.62, 0.07, 25.9], [7.2, 0.86, 23.28], [5.7, 0.36, 20.13], [11.97, 5.75, 30.94], [4.03, 6.74, 28.51], [11.99, 5.74, 25.9], [4.12, 6.84, 23.34], [11.85, 5.85, 21.14], [5.6, 5.75, 30.94], [7.21, 6.74, 28.51], [5.62, 5.74, 25.9], [7.22, 6.61, 23.35], [5.51, 5.71, 20.81], [8.79, 5.75, 30.94], [10.4, 6.74, 28.51], [8.8, 5.74, 25.9], [10.2, 6.91, 23.28], [8.76, 5.69, 20.55]], "largest_force_eV_per_A": 0.049}, "notes_on_the_results": {"warnings": ["The joined cell has rearranged, moving an atom of Si in TiSi₂ by 1.3 Å, and another search could end elsewhere.", "Alone, the slab of TiSi₂ has rearranged, moving an atom of Si by 1.3 Å. Its bare levels are that slab's, and the work is measured against it."]}, "run_times": ["structure search with the learned potential PET-MAD and D3 (117 atoms): 253 s on 16 vCPUs (AMD EPYC).", "r²SCAN+rVV10 relaxation of a slab in our DFT code, 3 runs (45 to 117 atoms): 97 to 1,153 s each on 16 vCPUs (AMD EPYC, Intel Xeon).", "r²SCAN+rVV10 single point of a slab in our DFT code, 3 runs (45 to 117 atoms): 68 to 302 s each on 16 vCPUs (Intel Xeon)."]}